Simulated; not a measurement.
{"formula": "Ca3AsCl3", "space_group": "Pm-3m", "property": "point defect", "of": {"defect": "Cl on As's site"}, "method": {"name": "r²SCAN+rVV10 supercell at one k-point, searched from several starting structures in PBEsol, corrected for its size, and set against HSE06's band edges", "program": "VASP 6.6.1, with our DFT code for the band edges and the permittivity, and pydefect 0.10.1 for the correction", "known_error": "This sort of defect wasn't checked systematically, but donors' levels deeper than 0.1 eV were 0.4 eV from measured ones on average, and anion vacancies' 0.6 eV; formation energies were 0.5 eV off for Schottky and Frenkel pairs, nearly all in halides, and a like calculation of neutral oxygen vacancies was 0.8 eV off."}, "notes": ["Charges from +2 to −4 were calculated, in a supercell of 56 atoms whose images lie 11.4 Å apart. There, at one k-point, VASP relaxed 21 defect structures with PBEsol, and then, with r²SCAN+rVV10, the best at each charge that the defect held. A relaxation stops, often at its first step in the second functional, once it is predicted to gain under 4 meV more in the first or 8 meV in the second, and that gain is counted. One that runs out of steps may have up to 50 meV left. The size correction (after Kumagai and Oba) uses a static permittivity of 9.4.", "Each charge's spin was chosen in PBEsol, at a k-point that splits degenerate levels, so a higher one may be the true one. Only the nearest neighbours are listed, so longer bonds may be left out. HSE06 often makes so wide a gap too narrow, by a few tenths of an eV or, in the widest, by over 2 eV, so levels may lie further from one edge or both than is given, and one just inside the true gap may be missed. The edges' error also passes into the formation energies of charged states, and of those with a shallow or localised carrier.", "The remaining notes are on the crystal's structure and ground state.", "The gap in r²SCAN+rVV10 is typically 20 to 30% too narrow, by our tests."], "caution": "Some of these results are doubtful; see the notes after them.", "structure": {"cell": {"a": 5.716}, "sites": [["Ca", "3c", 0, 0.5, 0.5], ["As", "1b", 0.5, 0.5, 0.5], ["Cl", "3d", 0.5, 0, 0]], "relaxed_in": "r²SCAN+rVV10", "starting_structure": "a calculated one from the Materials Project"}, "values": {"host_band_gap_eV": 2.73, "stable_charges": [2, 1, 0], "further_charges_may_be_stable": true, "transition_levels": [{"charges": "+2/+1", "above_valence_band_eV": 2.4, "below_conduction_band_eV": 0.32}, {"charges": "+1/0", "above_valence_band_eV": null, "below_conduction_band_eV": null}], "formation_energy_with_fermi_level_at_valence_band_top_eV": {"+2": -2.7, "+1": -0.3, "0": null}, "formation_energy_with_fermi_level_in_mid_gap_eV": 0.03, "growth_for_these_energies": {"favours_the_defect": "most", "chemical_potentials_from_elements_at_0_K_eV": {"Cl": -4.21, "As": -3.86}, "in_equilibrium_with": ["elemental Ca", "solid CaCl₂ (structure by analogy)"]}, "opposite_growth": {"chemical_potentials_from_elements_at_0_K_eV": {"Cl": -3.01, "As": -0.15}, "in_equilibrium_with": ["solid CaAs from the Materials Project", "solid CaAsCl (structure by analogy)"], "adds_to_formation_energy_eV": 2.52}, "unpaired_electrons": {"+2": 0, "+1": 1, "0": 2}}, "ground_state": {"method": "r²SCAN+rVV10", "program": "our DFT code", "energy_above_hull_meV_per_atom": 0, "magnetic_order": "none"}, "notes_on_the_results": {"notes": ["Aligned by the mean electrostatic potential, HSE06's valence-band top lies 0.29 eV below r²SCAN+rVV10's, and its conduction-band bottom 0.31 eV above r²SCAN+rVV10's, whose gap is 2.12 eV with the supercell's settings. Unless it is said below, a deep level stays put while those edges move, so its depth changes by that edge's shift.", "At a charge of +1 and 0 the electron has a wide orbital made of the band's own states, so that electron's energy is counted from the conduction-band bottom, and moves with it from r²SCAN to HSE06. It isn't clear whether one of its orbitals shifts with a band edge from r²SCAN to HSE06, which leaves its donor level (between 0.02 and 0.33 eV below the conduction-band bottom) unsettled.", "At a charge of +2, it has 6 Ca at 2.97 Å, where As had 6 Ca at 2.86 Å. At a charge of +1, with one unpaired electron, it has 6 Ca at 2.96 Å, where As had 6 Ca at 2.86 Å. At a charge of 0, with two unpaired electrons, it has 6 Ca at 2.94 Å, where As had 6 Ca at 2.86 Å.", "The following capture's numbers are only for information, and aren't settled, since a carrier has a wide orbital, which so small a cell confines. At a charge of +1 the defect can capture a hole from the valence-band top, which frees 2.41 eV. The atoms then move, by 0.5 amu^½ Å in mass-weighted distance, and give 0.19 eV to phonons, so the emission peaks at 2.21 eV. Of that relaxation, 0.18 eV is the correction for the cell's size, mostly for the ions' polarisation beyond it. The motion and its forces are only those within the cell. They relax too little within the cell for the phonons' energy to be told from noise, but by a classical estimate the band is 0.24 eV wide at half its height at 300 K. As it came, that energy is 28 meV, for a Huang–Rhys factor of 6.9, which is only for information. The two states' parabolas cross 6.3 eV up, which is the classical barrier to capture without light. Any error in HSE06's gap passes into these energies.", "These numbers aren't settled, and are only for information. With the Fermi level at the valence-band top, the formation energy came out at 2.41 eV at a charge of 0. Counted from the valence-band top, the runs put the level (+1/0) at 2.71 eV.", "With the Fermi level at the valence-band top, the formation energy is 5.48 eV at a charge of −1 and 8.77 eV at −2. By these runs those charges are never stable, and in a larger cell the defect may not keep them.", "Cl₂ is taken as no richer than at 1000 K and 1 bar, and all else is at 0 K. With the Fermi level less than 1.35 eV above the valence-band top its energy is below zero, so it would form until it had pushed the Fermi level back."]}, "run_times": {"this_property": ["Our DFT code, r²SCAN single point, 2 runs (7 atoms): 3 s (54 k-points) and 5 s (256 k-points) on 4 vCPUs (Intel Xeon).", "Our DFT code, r²SCAN single point with band energies, 3 runs (7 atoms): from 3 s (54 k-points, bands at 3 k-points) to 6 s (54 k-points, bands at 36 k-points) on 4 vCPUs (Intel Xeon), summing to 13 s.", "Our DFT code, HSE06 single point (7 atoms, 54 k-points): 40 s on 16 vCPUs (Intel Xeon).", "Our DFT code, r²SCAN DFPT Γ-point phonons, permittivity and Born charges with their ground state (7 atoms, 5×5×5 k-mesh, 6×6×6 k-mesh for the field's response in a reduced basis): 52 s on 16 vCPUs (Intel Xeon).", "pydefect, finite-size charge corrections, 25 runs: 2 to 3 s each on 4 vCPUs (AMD EPYC), summing to 59 s.", "Its runs, timed or not, include those on the perfect crystal, and any on an element, but not those behind its hull of competing phases."]}}